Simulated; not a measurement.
{"formula": "CuInO2", "space_group": "P6_3/mmc", "property": "point defect", "of": {"defect": "interstitial H"}, "method": {"name": "DD-RSH-CAM supercell at one k-point, with the atoms held where r²SCAN left them after a search in PBEsol, and corrected for its size", "program": "VASP 6.6.1, with our DFT code for the band gap and the permittivities, and pydefect 0.10.1 for the correction"}, "notes": ["Charges from +1 to −1 were calculated, in a supercell of 72 atoms whose images lie 9.9 Å apart. There, at one mean-value k-point, away from Γ, VASP relaxed twelve defect structures with PBEsol, and then, with r²SCAN, the best at each charge that the defect held. A relaxation stops, often at its first step in the second functional, once it is predicted to gain under 4 meV more in the first or 8 meV in the second, and that gain is counted. One that runs out of steps may have up to 50 meV left. The size correction (after Kumagai and Oba) uses a static permittivity of 6.7 to 9.0 by axis.", "Only its likeliest places were calculated, so a lower one may have been missed. Only the nearest neighbours are listed, so longer bonds may be left out.", "The remaining notes are on the crystal's structure and ground state.", "r²SCAN binds monovalent Cu in oxides too weakly against divalent Cu and the metal, by about 0.1 eV for each Cu atom in our test against measurement. So it makes Cu₂O unstable against CuO and Cu, though the real one is stable.", "r²SCAN puts Cu's and Ag's filled d levels too high, so such a compound's gap is typically 0.8 to 1.5 eV too narrow, and can close."], "caution": "Some of these results are doubtful; see the notes after them.", "values": {"host_band_gap_eV": 2.5, "stable_charges": [1, 0], "transition_levels": [{"charges": "+1/0", "above_valence_band_eV": 0.67, "below_conduction_band_eV": 1.83}]}, "structure": {"cell": {"a": 3.307, "c": 11.545}, "sites": [["Cu", "2c", "1/3", "2/3", 0.25], ["In", "2a", 0, 0, 0], ["O", "4f", "1/3", "2/3", 0.0916]], "relaxed_in": "r²SCAN", "starting_structure": "a calculated one from the Open Quantum Materials Database"}, "ground_state": {"method": "r²SCAN", "program": "our DFT code", "energy_above_hull_meV_per_atom": 21, "magnetic_order": "none"}, "notes_on_the_results": {"notes": ["VASP then ran DD-RSH-CAM on three of the defect's structures and on the perfect cell, with the atoms held. Those are the states that were stable in r²SCAN or might become so, and the hybrid hasn't tested any other charge. The valence-band top is the perfect cell's highest level, moved by r²SCAN's step from its k-point to the true top, and the gap of 2.5 eV is DD-RSH-CAM's by our DFT code. DD-RSH-CAM's share of exact exchange falls from 100% at short range to 20% at long range, which is the inverse of the crystal's electronic permittivity, and is half way between at 0.4 Å. In our tests DD-RSH-CAM gives Cu₂O its measured gap, but makes those of CuCl, CuBr and CuI 0.5 to 0.8 eV too wide.", "As the Fermi level rises through the gap, the defect's charge goes from +1 to 0. (+1/0) lies 0.67 eV above the valence-band top and 1.83 eV below the conduction-band bottom. No negative state was found to be stable in the gap.", "Counting from the valence-band top, the study from r²SCAN's energies, in HSE06's gap of 1.7 eV, has (+1/0) at 1.11 eV. That puts (+1/0) 0.57 eV below HSE06's conduction-band bottom.", "At a charge of +1, it has 3 Cu at 1.73 Å. At a charge of 0, with one unpaired electron and 66% of the atoms' spin on three Cu, it has 3 Cu at 1.73 Å.", "Not every starting structure settled in the search for a distortion that traps an electron at a charge of +1, so a lower state at a charge of 0 may have been missed."], "on_the_method": {"known_error": "This sort of defect wasn't checked systematically, but donors' levels deeper than 0.1 eV were 0.4 eV from measured ones on average, and anion vacancies' 0.2 eV."}}, "run_times": {"this_property": ["Our DFT code, r²SCAN DFPT permittivity and Born charges with their ground state (8 atoms, 300 k-points, further k-points of its own for the field's response): 20 s on 16 vCPUs (AMD EPYC).", "Our DFT code, RPA@r²SCAN dielectric matrix at one q-point with its ground state (8 atoms, 9 k-points, 982 empty bands, 150 eV screening cutoff): 11 s on 16 vCPUs (AMD EPYC).", "Our DFT code, DD-RSH-CAM single point (8 atoms, 192 k-points): 27 s on 16 vCPUs (AMD EPYC).", "Our DFT code, DD-RSH-CAM's screened stand-in single point with band energies (8 atoms, 192 k-points, bands at 2 k-points): 37 s on 16 vCPUs (AMD EPYC).", "Our DFT code, r²SCAN single point (8 atoms, 98 k-points): 5 s on 4 vCPUs (AMD EPYC).", "Our DFT code, HSE06 single point with band energies (8 atoms, 192 k-points, bands at 2 k-points): 37 s on 16 vCPUs (AMD EPYC).", "Our DFT code, r²SCAN single point with band energies (8 atoms, 243 k-points, bands at 4 k-points): 5 s on 4 vCPUs (AMD EPYC).", "Our DFT code, r²SCAN DFPT Γ-point phonons, permittivity and Born charges with their ground state (8 atoms, 300 k-points, further k-points of its own for the field's response): 36 s on 16 vCPUs (AMD EPYC).", "pydefect, finite-size charge corrections, 15 runs: 2 to 3 s each on 4 vCPUs, summing to 32 s.", "Its runs, timed or not, include those on the perfect crystal, and the semilocal search for the defect's structures."]}}